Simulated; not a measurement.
{"formula": "MgZnGeO4", "space_group": "P4_122", "property": "effective masses", "method": {"name": "r²SCAN without spin–orbit coupling or phonons, as the bare bands' conductivity masses, averaged over each edge's carriers at 300 K", "program": "The DFT code and BoltzTraP2 26.3.1", "known_error": "In our tests against HSE06 with spin–orbit coupling, r²SCAN's mean masses were 8% off for the electrons of 12 semiconductors and 13% off for the holes of nine, which were mostly too light."}, "notes": ["A carrier's mass is the harmonic mean over directions.", "The distance to the next band is the least at one k-point, among the states within 0.1 eV of the edge.", "The remaining notes are on the crystal's structure and ground state.", "The gap in r²SCAN is typically 20 to 30% too narrow, by our tests."], "values": {"electron_mass_mₑ": 0.32, "electron_density_of_states_mass_mₑ": 0.31, "effective_density_of_conduction_states_at_300_K_per_cm3": 4.4e+18, "conduction_bottom_at": "Γ", "distance_to_the_next_conduction_band_eV": 2.18, "hole_mass_mₑ": 1.8, "hole_masses_by_direction_mₑ": {"in the ab plane": 1.5, "along c": 3.4}, "hole_density_of_states_mass_mₑ": 3.9, "effective_density_of_valence_states_at_300_K_per_cm3": 1.9e+20, "valence_top_at": "X", "distance_to_the_next_valence_band_eV": 0.02}, "structure": {"cell": {"a": 5.895, "c": 8.255}, "sites": [["Mg", "4a", 0, 0.2494, 0], ["Zn", "4c", 0.249, 0.249, 0.375], ["Ge", "4b", 0.5, 0.246, 0], ["O", "8d", 0.0327, 0.2676, 0.7504], ["O", "8d", 0.2679, 0.4812, 0.9809]], "relaxed_in": "r²SCAN", "starting_structure": "a calculated one from the Open Quantum Materials Database"}, "ground_state": {"method": "r²SCAN", "program": "dft", "energy_above_hull_meV_per_atom": 0, "magnetic_order": "none"}, "run_times": {"this_property": ["r²SCAN single point with band energies, 5 runs (28 atoms, 36 k-points): from 13 s (bands at 30 k-points) to 55 s (bands at 320 k-points) on 16 vCPUs (AMD EPYC), summing to 3.4 min.", "r²SCAN single point with band energies (28 atoms, 36 k-points, bands at 17 k-points): 28 s on 4 vCPUs (AMD EPYC).", "BoltzTraP2, band interpolation and Boltzmann transport (28 atoms, 9 bands, 444 irreducible k-points): 17 s on 4 vCPUs (AMD EPYC).", "Together these used 57 vCPU-minutes."]}}